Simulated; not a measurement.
{"formula": "Zn3In2Se6", "space_group": "R3", "property": "point defect", "of": {"defect": "Mg on In's site", "site": ["In", "3a", 0, 0, 0.1632]}, "method": {"name": "HSE06 supercell at one k-point, with the atoms held where r²SCAN+rVV10 left them after a search in PBEsol, and corrected for its size", "program": "VASP 6.6.1, with our DFT code for the band gap and the permittivities, and pydefect 0.10.1 for the correction", "known_error": "Only two deep acceptors' levels were checked, which were 0.06 and 0.13 eV deeper than measured; it binds localised holes less deeply than our study in r²SCAN, by up to 2 eV in the widest gaps."}, "notes": ["Only the nearest neighbours are listed, so longer bonds may be left out.", "The remaining notes are on the crystal's structure and ground state.", "The gap in r²SCAN+rVV10 is typically 20 to 30% too narrow, by our tests."], "caution": "Some of these results are doubtful; see the notes after them.", "structure": {"cell": {"a": 6.956, "c": 19.848}, "sites": [["Zn", "9b", 0.0016, 0.3139, 0], ["In", "3a", 0, 0, 0.1632], ["In", "3a", 0, 0, 0.4964], ["Se", "3a", 0, 0, 0.2957], ["Se", "3a", 0, 0, 0.6279], ["Se", "3a", 0, 0, 0.9503], ["Se", "9b", 0.0363, 0.3699, 0.456]], "relaxed_in": "r²SCAN+rVV10", "starting_structure": "a calculated one, made by putting other elements into a structure from the Materials Project or the Crystallography Open Database and relaxing it with the learned potential PET-OMat"}, "values": {"host_band_gap_eV": 1.88, "stable_charges": [0, -1], "further_charges_may_be_stable": true, "transition_levels": [{"charges": "0/-1", "above_valence_band_eV": null, "below_conduction_band_eV": null}]}, "ground_state": {"method": "r²SCAN+rVV10", "program": "our DFT code", "energy_above_hull_meV_per_atom": 19, "magnetic_order": "none"}, "notes_on_the_results": {"notes": ["Charges from +1 to −1 were calculated, in a supercell of 55 atoms whose images lie 10.4 Å apart. There, at one mean-value k-point, away from Γ, VASP relaxed nine defect structures with PBEsol, and then, with r²SCAN+rVV10, the best at each charge that the defect held. A relaxation stops, often at its first step in the second functional, once it is predicted to gain under 4 meV more in the first or 8 meV in the second, and that gain is counted. One that runs out of steps may have up to 50 meV left. The size correction (after Kumagai and Oba) uses a static permittivity of 9.7 to 11.1 by axis. Of two sites it is on the one that is lowest at a charge of −1, by 0.01 eV in PBEsol. Its other charges were started only there, and on another site its levels may differ.", "VASP then ran HSE06 on two of the defect's structures and on the perfect cell, with the atoms held. Those are the states that were stable in r²SCAN or might become so, and the hybrid hasn't tested any other charge. The valence-band top is the perfect cell's highest level, moved by r²SCAN's step from its k-point to the true top, and the gap of 1.9 eV is HSE06's by our DFT code.", "As the Fermi level rises through the gap, the defect's charge goes from 0 to −1. (0/−1) isn't settled: at a charge of 0, the study in r²SCAN, with self-interaction taken out, traps its hole, and the hybrid binds it less than that study does, and by under 0.6 eV if at all, on a structure from that study. It isn't known whether the defect can turn positive.", "Counting from the valence-band top, the study from r²SCAN+rVV10's energies, in the same gap, has (0/−1) at 0.41 eV. That study's energy at a charge of 0 isn't plain r²SCAN's, whose self-interaction tends to spread a carrier. The trapped hole's energy is taken from its orbital, as calculated in the same structure without that carrier.", "At a charge of −1, it has 4 Se at 2.54 to 2.60 Å, where In had 4 Se at 2.58 to 2.63 Å.", "With self-interaction taken out, the study in r²SCAN traps a hole 0.41 eV from the valence-band top, at a charge of 0. Methods can differ by half an eV or more on such a carrier, even on one structure.", "These further numbers aren't settled. A state at a charge of 0 isn't counted, since a carrier is bound less than in r²SCAN with its self-interaction taken out. If it is counted, then by HSE06's own states, at 0 and −1, (0/−1) lies 0.12 eV above the valence-band top.", "No starting structure put a second hole into the first one's distortion, so a state with two may lie lower than any here, which would deepen its level or add one."]}, "run_times": {"this_property": ["Our DFT code, r²SCAN single point, 2 runs (11 atoms): 11 s (50 k-points) and 24 s (162 k-points) on 4 vCPUs (AMD EPYC).", "Our DFT code, r²SCAN single point with band energies, 4 runs (11 atoms): from 11 s (50 k-points, bands at 3 k-points) to 28 s (81 k-points, bands at 4 k-points) on 4 vCPUs, summing to 77 s.", "Our DFT code, HSE06 single point (11 atoms, 4×4×4 k-mesh): 53 s on 16 vCPUs (AMD EPYC).", "Our DFT code, r²SCAN DFPT Γ-point phonons, permittivity and Born charges with their ground state (11 atoms, 98 k-points, further k-points of its own for the field's response): 72 s on 16 vCPUs (AMD EPYC).", "pydefect, finite-size charge corrections, 13 runs: 2 to 5 s each on 4 vCPUs, summing to 36 s.", "Its runs, timed or not, include those on the perfect crystal, and the semilocal search for the defect's structures."]}}